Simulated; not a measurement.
{"fragment": "CHCCC", "formula": "C4H", "face": "Mo(110)", "about": "Part of a network of reactions for the thermal atomic layer deposition of Mo on itself. The slab was cut from the crystal at rev-vdW-DF2's lattice (a = 3.149 Å), and is 6.7 Å thick, with its lowest 50% of atoms held. In rev-vdW-DF2's tests of this slab with Cl, CO and an adatom, a finer k-mesh than the energies' moved an energy of adsorption by up to 0.03 eV (1.5%), a wider cell (where the site was the same) by 0.02 eV (0.8%), and more held layers by 0.02 eV (0.9%), where the percentages are of those energies' mean size. ", "method": "Plane-wave PAW DFT. rev-vdW-DF2 made the structures and vibrations, from starts that learned potentials proposed, and r²SCAN+rVV10, optB88-vdW and RPBE are single points on those structures. optB88-vdW is close kin to rev-vdW-DF2, so their agreement shows little, and RPBE has no dispersion, so it binds large fragments too weakly. A star marks what is adsorbed. Each fragment is alone in its cell on a clean face, where a film that grows is crowded and rough. Energies are electronic, with no zero-point energy unless they say so. The slab is Mo64, with its lowest 32 atoms held, in a cell of 1.12 nm² by 22.5 Å, with a dipole correction. Its k-mesh is 2×2 shifted for structures and 3×3 for energies, which are extrapolated from a Gaussian smearing of 0.2 eV. Each energy had a search for lower electronic states. rev-vdW-DF2's also tested for a magnet, and the other methods have spin only where it found one. Free molecules and solids were relaxed in rev-vdW-DF2 too, in cells and meshes of their own, and each method has one cutoff for them and the slab. Atoms count as bonded within 1.22 times the sum of their covalent radii plus 0.1 Å, and hollows of different stacking aren't told apart. Wavenumbers are with the slab held still, so by the reduced mass the stretch of a bond to one of its atoms is too low, by up to about half where that atom is much the lighter.", "search": "The learned potential PET-MAD relaxed 112 starts, which were made by docking it at random sites. It then tried 64 changes to the lowest. Another learned potential relaxed 144 more starts. DFT relaxed 2 of the proposed structures.", "known_errors": ["Against 9 binding energies of H, O and small molecules on Ru, Rh and Ir, derived from measurements, the mean absolute error was 0.33 eV (29% of the mean size) in rev-vdW-DF2, 0.49 (43%) in r²SCAN+rVV10, 0.33 (29%) in optB88-vdW and 0.29 (25%) in RPBE. In rev-vdW-DF2, all of them were too strong. RPBE's error is mostly that of NH₃ and two alkanes, which it binds too weakly or not at all. In rev-vdW-DF2, 7 differences between them of over 0.2 eV (0.61 on average) were 25% off, and 100% had the right sign. So rev-vdW-DF2 missed our pass mark (0.2 eV and 25%, with differences under 50% off and 85% right in sign). Trends between faces are barely tested. No measured case had a halogen, a precursor or a large ligand, or was on Mo or a compound.", "A random 75 early fragments were searched again, about three times as hard and from another seed. In rev-vdW-DF2 that found a state over 0.1 eV lower (3% of a mean formation energy) in 6 of them, by at most 0.8 eV. The larger ones among them had had about 50 to 65 starts on PET-MAD, where later ones have 112."], "first_starts_that_became_something_else_on_PET-MAD": {"CCHCC*": 1}, "formation_energy_eV": {"reaction": "4 CH4(g) → CHCCC* + 7.5 H2(g)", "rev-vdW-DF2": 3.58, "r²SCAN+rVV10": 3.97, "optB88-vdW": 3.73, "RPBE": 4.89, "range": "1.31 eV, 32% of their mean size (0.39 eV without RPBE)", "signs": "agree"}, "in_rev-vdW-DF2": {"bonded": "C to 3 Mo (×4)", "bonds_to_the_slab_Å": {"C1–Mo(s)": [2.05, 2.16, 2.22], "C2–Mo(s)": [2.23, 2.34, 2.46], "C3–Mo(s)": [2.21, 2.21, 2.4], "C4–Mo(s)": [2.19, 2.29, 2.29]}, "own_bonds_Å": {"C1–C2": 1.38, "C2–C3": 1.42, "C3–C4": 1.43, "C4–H5": 1.1}, "bader_charge_e": -2.11, "bader_charges_e": {"C1": -0.71, "C2": -0.41, "C3": -0.48, "C4": -0.59, "H5": 0.08}, "work_function_eV": {"clean": 4.84, "with_it": 4.77}, "d_band_centre_of_the_bonded_atoms_when_clean_eV": -0.21, "largest_move_of_a_slab_atom_Å": 0.16, "wavenumbers_cm-1": "280 303 304 369 407 447 465 510 540 703 821 973 1212 1400 2950", "poses_and_their_eV_above_it_on_the_structures_mesh": [["C to 3 Mo (×4)", 0.0], ["C to 3 Mo (×4)", 0.39]], "structure_Å": "C1 0.00 0.00 1.37; C2 0.96 -0.96 1.62; C3 1.05 -2.37 1.54; C4 2.11 -3.33 1.58; H5 2.60 -3.53 2.55; Mo(s) -0.43 -1.72 0.05; Mo(s) -1.31 0.94 0.11; Mo(s) 1.50 0.87 0.08; Mo(s) 2.55 -1.67 0.07; Mo(s) 0.61 -4.25 0.11; Mo(s) 3.35 -4.30 0.05"}, "run_times": ["a search for a fragment's poses with the learned potential PET-MAD (69 atoms): 203 s on 16 vCPUs (AMD EPYC).", "relaxations with a learned potential, and not DFT (69 atoms): 19 s on one shared H100.", "rev-vdW-DF2 relaxation of a slab, 3 runs (64 to 69 atoms): 29 to 91 s each on 16 vCPUs (AMD EPYC).", "rev-vdW-DF2 single point on a slab, with a search for lower electronic states, 3 runs (64 to 69 atoms): 19 to 322 s each on 16 vCPUs (AMD EPYC).", "r²SCAN+rVV10 single point on a slab, with a search for lower electronic states, 2 runs (64 to 69 atoms): 123 to 167 s each on 16 vCPUs (AMD EPYC).", "optB88-vdW single point on a slab, with a search for lower electronic states, 2 runs (64 to 69 atoms): 37 to 78 s each on 16 vCPUs (AMD EPYC).", "RPBE single point on a slab, with a search for lower electronic states, 2 runs (64 to 69 atoms): 32 to 60 s each on 16 vCPUs (AMD EPYC).", "rev-vdW-DF2 force constants of an adsorbate by finite differences in the DFT code (69 atoms): 551 s on 16 vCPUs (AMD EPYC)."]}